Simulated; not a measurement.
{"formula": "PtGe", "space_group": "Pnma", "property": "relaxed structure and ground state", "method": {"name": "OFR2", "program": "VASP 6.6.1", "in_general": "The crystal is relaxed with density functional theory in VASP, a plane-wave PAW code, using OFR2, a meta-GGA functional that takes the density's Laplacian in place of the orbitals' kinetic energy, with spin. DFT starts from a learned potential's guess (PET-MAD or PET-OMat) where that lies near the starting structure, and from the starting structure too where the guess goes far. A few collinear magnetic orders are tried wherever a moment survives, and the relaxation keeps the starting symmetry unless such an order lowers it. All this is at 0 K, for perfectly ordered crystals, without zero-point energy, spin–orbit coupling, a Hubbard U or long-range dispersion forces. VASP gives the energies, forces and stresses, and our own optimiser moves the atoms and the cell, with the stress corrected for the finite cutoff. In our tests 14 of 17 magnets with up to four atoms gave a result, for 4 to 38 core-hours each, and most larger ones hadn't after three hours on 16 CPUs. Its stress missed its energy's slope by enough to move the volumes of elemental H, Mn and Fe by 4 to 5%, and its forces on Zr were noisy by up to 0.08 eV/Å. Two elements that it doesn't take here converged in it to energies that seem too low by over 0.1 eV per atom, and a compound could do the same.", "caveats": ["In our tests this functional took one or more elements, which it isn't run on, to energies that seem too low by over 0.1 eV per atom. A compound could do the same."]}, "structure": {"cell": {"a": 5.753, "b": 3.706, "c": 6.085}, "sites": [["Pt", "4c", 0.0012, 0.25, 0.1935], ["Ge", "4c", 0.3129, 0.25, 0.9121]], "relaxed_in": "OFR2", "starting_structure": "a measured one from the Crystallography Open Database", "before_relaxation": {"space_group": "Pnma", "cell": {"a": 5.719, "b": 3.697, "c": 6.084}, "sites": [["Pt", "4c", 0.0005, 0.25, 0.1908], ["Ge", "4c", 0.315, 0.25, 0.91]]}}, "values": {"volume_Å3_per_atom": 16.22, "density_g_per_cm3": 13.71, "formation_energy_eV_per_atom": -0.471, "band_gap_eV": 0.0, "magnetic_order": "none"}, "measured": ["Measured at an unlisted temperature: a = 5.719 Å, b = 3.697 Å and c = 6.084 Å (Graeber et al., Acta Crystallographica B 29, 1991, 1973; COD 2107071). The relaxed volume is 0.9% larger. In the measured cell, the relaxed fractional coordinates put every atom within 0.02 Å of its measured place."], "notes_on_the_results": {"notes": ["Relaxed PtGe: space group Pnma, 8 atoms in the primitive cell, 16.22 Å³ per atom, 13.71 g/cm³", "Neighbours: Pt has 6 Ge at 2.48 to 2.67 Å and 4 Pt (2 at 2.96 and 2 at 3.00 Å). Ge has 6 Pt at 2.48 to 2.67 Å. The shortest Ge–Ge distance is 3.04 Å.", "Formation energy: −0.471 eV per atom, from fcc Pt (space group Fm-3m) and Ge (space group Fd-3m).", "Magnetism: no moments. No lower state came from starting with parallel spins.", "Band gap (OFR2): none, so it is a metal. Its electrons could fill whole bands, but these overlap the next by at least 1.49 eV. The density of states at the Fermi level, averaged over about 0.1 eV, is 0.25 per eV per atom."]}, "run_times": {"this_calculation": ["VASP, OFR2 single point, 3 runs (8 atoms, light settings): from 2.5 min (54 k-points, spin-polarised) to 4.3 min (180 k-points, spin-polarised) on 4 vCPUs (AMD EPYC), summing to 9.5 min.", "VASP, OFR2 single point (8 atoms, 350 k-points): 3.1 min on 16 vCPUs (AMD EPYC).", "The learned potential PET-OMat, finite-difference Hessian to precondition DFT's relaxation, 2 runs (8 atoms): 10 to 11 s each on 4 vCPUs (AMD EPYC).", "VASP, OFR2 relaxation, 2 runs (8 atoms, 4 steps): 4.9 min (350 k-points) and 6.1 min (144 k-points) on 16 vCPUs (AMD EPYC).", "VASP, OFR2 single point with band energies (8 atoms, 350 k-points, bands at 176 k-points): 3.6 min on 16 vCPUs (AMD EPYC).", "Together these used 5.4 vCPU-hours."]}}